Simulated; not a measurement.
{"formula": "Ag2WO4", "space_group": "Pnnm", "property": "a calculation that gave no result", "of": "the optical frequencies, with the atoms that move in each", "method": {"name": "lattice dynamics at Γ, starting from the crystal as relaxed in rev-vdW-DF2", "program": "VASP 6.6.1", "in_general": "The harmonic frequencies at the zone centre of the primitive cell are calculated in the ground state's own method and magnetic order, for a metal or an insulator. They leave out the longitudinal shift, anharmonicity and the rest of the zone, so they can't show that a crystal is stable. Against 15 or more crystals' measurements, r²SCAN's and HSE06's highest frequency was typically 2 or 3% off, more if soft. Our DFT code gives the force constants, or VASP the forces on displaced atoms, from which our own scripts take them. The scripts impose the crystal's symmetry and the acoustic sum rule, and find the modes."}, "notes": ["Its times may leave out other runs that it had begun."], "structure": {"cell": {"a": 5.788, "b": 11.113, "c": 11.897}, "sites": [["Ag", "2a", 0, 0, 0], ["Ag", "2c", 0, 0.5, 0], ["Ag", "4e", 0, 0, 0.3681], ["Ag", "8h", 0.0366, 0.2364, 0.1798], ["W", "4f", 0, 0.5, 0.3494], ["W", "4g", 0.4402, 0.7542, 0], ["O", "4g", 0.1638, 0.6724, 0], ["O", "4g", 0.3593, 0.0925, 0], ["O", "8h", 0.1021, 0.8099, 0.3822], ["O", "8h", 0.1884, 0.5803, 0.2562], ["O", "8h", 0.2145, 0.3744, 0.3862]], "relaxed_in": "rev-vdW-DF2", "starting_structure": "a calculated one from the Materials Project"}, "notes_on_the_results": {"notes": ["It was stopped before it finished."]}, "run_times": {"this_calculation": ["VASP, rev-vdW-DF2 forces in one displaced cell for Γ phonons, 73 runs (56 atoms, 24 k-points): 42 to 81 min each on 16 vCPUs, summing to 76 h."]}}